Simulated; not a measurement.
{"title": "Selective deposition: a molecule's loss from a full layer of BuPO₃H₂ [butylphosphonic acid] on bare Mo(110), by H₂ [hydrogen]", "notation": "A star marks what is bound to the surface. Where an atom or a bond is called the face's, it may be the layer's.", "scope": "Only a few sorts of loss were searched, and “the by-product” is whatever leaves the layer. The co-reactant has to react within the layer. Any that splits elsewhere on the metal and diffuses in is left out. No other isomer of what leaves was searched.", "series": [{"series": "Selective deposition: a molecule's loss from a layer of BuPO₃H₂ [butylphosphonic acid] on each surface, by H₂ [hydrogen]", "what_changes": "the surface"}, {"series": "Selective deposition: a molecule's loss from a layer of each inhibitor on bare Mo(110), by H₂ [hydrogen]", "what_changes": "the inhibitor"}, {"series": "Selective deposition: a molecule's loss from a layer of BuPO₃H₂ [butylphosphonic acid] on bare Mo(110), by each co-reactant", "what_changes": "the co-reactant"}], "method": {"slab": "The slab was cut from the bulk crystal, with 4 atomic layers. The lowest 2 are held at the bulk's places. Its pattern was then repeated in a wider cell. It carries a layer of PC₄H₁₀O₃ from BuPO₃H₂, held by O–Mo bonds (BuPO₃H₂ → PC₄H₁₀O₃* + ½ H₂), with 9 in the cell, or 5.9 per nm². Learned potentials proposed that packing, and it's full by our own criterion. For each sort of loss up to three molecules were tried, from the half that the potential finds better held (or the nearest pairs, for a disulfide), and the easiest is given. A weaker one may go sooner, and the last ones later. For this record DFT relaxed all but the 44 held atoms of the slab's 250 (Mo₈₈P₉C₃₆H₉₀O₂₇), in a periodic cell of 12.96 by 13.34 Å at 117° (1.54 nm²) that is 32.5 Å high.", "dft": "Plane-wave PAW DFT, with a cutoff of 540 eV (around which the plane waves fade out), a 2×2 mesh of k-points shifted from Γ by 0.5 and 0.5 of a step, Gaussian smearing of 0.2 eV and a dipole correction. Each gas is one molecule in a box, at the same cutoff. Structures were converged on r²SCAN+rVV10's own forces, to 0.03 eV/Å unless a doubt says otherwise, by our optimiser, in which a learned potential only chooses the next point. Each energy is then a single point with a search for lower electronic states, magnetic ones included. The values in optB88-vdW, rev-vdW-DF2 and RPBE are such single points on r²SCAN+rVV10's structures, and not those methods' own minima or saddles. RPBE has no dispersion term, so can put a state that dispersion binds, as it does a large adsorbed molecule, far too high.", "search_for_poses": "The bound state is the lowest unreacted one that the searches for reactions met, so only places near the reacting sites were tried.", "search_for_reactions": "The sorts of reaction were chosen by rule, from the molecule's groups and the face's sites. Each was searched with the potential PET-MAD (PET-MAD-S 1.6, learned from r²SCAN without spin), with D3(BJ) added, from many docked starts at a few sites of each kind, by climbing from half-made bonds and by driving them. DFT followed the likeliest paths of the likeliest sorts, going by their tops and by how firmly their products are held. A product is its own path's, and a lower one may lie at another site. A saddle has a negative curvature in DFT, and was followed down on both sides. No barrier was searched for between the gas, the bound state and a path's own start. A lower path, or another reaction altogether, may exist.", "warnings": "The optimiser's points go through the program's interface for dynamics, which can warn of a trajectory's energy whenever the search jumps to an unrelated structure. A real change of electronic state at a given structure shows against its single point, and is then listed as a doubt.", "states": "All of these are r²SCAN+rVV10's, unless a key names another method. An atom's number is its place in the cell, and a bonded neighbour is any atom within about 1.3 times the sum of the covalent radii, which at a saddle can be a mere contact. Energies count from the surface before the step, with any arriving gas far away. An imaginary wavenumber is from DFT's curvature along a direction that the optimiser's model gave, so its size is a lower limit. Where a molecule has no bound empty level, its LUMO is a state of its box. The dipole is the whole cell's, and is positive where its positive end is on top. Lists of vibrations hold the other atoms still, and so can give a smaller imaginary one. Positions are those of the molecule and the atoms that hold it, with the vacuum along +z."}, "known_errors": ["This method's transition states missed our check against measurements: r²SCAN+rVV10 put 18 of 19, mostly of small molecules on silicon and metals, lower against the gas than experiments do, and was off by 0.38 eV on average (76% of their mean size, or 3.7 decades in a rate at 250 °C), and rev-vdW-DF2 by 0.30 eV (59%). A second check judged r²SCAN+rVV10's mean errors by pass marks that we fixed beforehand. Its measurements are mostly of small molecules, and its desorptions mostly of weakly bound ones, near 200 K. The 55 free-energy barriers to desorption from metals were 22% off, mostly too high, which passes, but is no better than guessing one value for all (rev-vdW-DF2 was 30% off, mostly too low, and misses). Without Au and Ag r²SCAN+rVV10's error is 32%, which would miss. The 31 on bare oxides and graphite were 18% off, which passes (rev-vdW-DF2 was 29% off, and misses). The 20 prefactors of desorption were 1.5 decades off, mostly too high, which only just passes, but is no better than guessing one value for all. The 16 free-energy barriers to a first reaction on metals were 26% off, mostly too low, which misses (rev-vdW-DF2 was 26% off, mostly too low, and misses). The 14 free-energy barriers to a layer's decomposition on metals were 51% off, mostly too high, which misses, and is no better than guessing one value for all (rev-vdW-DF2 was 50% off, and misses). The worst was four times too high, in a perfect layer that left its fragments no free site, and 3 more layers gave no value. The 10 chances that a precursor reacts at a collision were 4.2 decades off, too high in 8, which misses, and is no better than guessing one value for all (rev-vdW-DF2 was 4.0 decades off, too high in 8, and misses). About half of those references are our estimates from the dose that saturates a face, whereas the calculation is for its best site. The 12 chances that H₂ or CH₄ reacts at a collision with a metal were 1.6 decades off, too high in 12, which passes (rev-vdW-DF2 was 1.0 decades off, too high in 10, and passes). The 43 full layers' densities were 27% off, which misses. On metals the outcome was right for 42 of 43 molecules that react on heating, and 18 of 27 that leave whole, which misses. Another 5 of its slowest cases hadn't ended. No rate was checked for a precursor of Mo, Ru or Hf, on a native oxide, or for any precursor on a layer.", "Outside the rates, energies are electronic ones, extrapolated to no smearing, with no zero-point, thermal or entropy terms and no spin–orbit coupling. They hold for this slab and coverage, and the slab's size wasn't varied for this case.", "The layer is one small, perfect patch, and its neighbours' rearranging adds noise to every energy. A molecule beside a gap, a step or an earlier loss may go much sooner. One that has made further bonds to the face or to its neighbours, which this layer leaves out, may go much later.", "These are calculated steps on ideal slabs, and no forecast of whether or where a film grows, even where the methods agree. A rule that we built on such steps called 22 of 50 published cases of selective deposition rightly (44%), where always saying “no selectivity” gets 25."], "doubts": ["Some of these results are doubtful; see the notes after them."], "reactions": [{"sort": "the group's replacement by the co-reactant", "equation": "C₄H₁₀O₃P* + H₂ → BuPO₃H₂ + H*", "reacting_bonds": {"where_the_path's_search_began": "at a Mo atom bonded to ten Mo and one O, for the first molecule that was tried", "bonds_to_form": ["H252–O202"], "bonds_to_break": ["H251–H252"], "pairs_that_the_search_drew_together": ["H251–Mo79"], "bonds_free_to_break_or_stay": ["O202–Mo78", "O202–Mo79", "O203–Mo83"]}, "outcome": "Two saddles were found on the path.", "doubts": ["Some of these results are doubtful; see the notes after them."], "values": [{"quantity": "energy of the highest saddle, from the reactants apart", "eV": {"r²SCAN+rVV10": 1.08, "optB88-vdW": 1.25, "rev-vdW-DF2": 1.14, "RPBE": 1.56}, "agreement": "The slab's 3 methods with dispersion agree on the sign, and span 0.17 eV, or 16% of r²SCAN+rVV10's value. RPBE, without dispersion, has the same sign as r²SCAN+rVV10."}, {"quantity": "largest rise to a saddle on the path itself, between the two states that give it in r²SCAN+rVV10", "definition": "The energy of saddle 2 less that of intermediate 1. It's the path's largest rise from a minimum to a later saddle.", "eV": {"r²SCAN+rVV10": 1.59, "optB88-vdW": 1.42, "rev-vdW-DF2": 1.43, "RPBE": 1.27}, "agreement": "The slab's 3 methods with dispersion span 0.17 eV, or 11% of r²SCAN+rVV10's value."}, {"quantity": "reaction energy with all the products on the surface, from the reactants apart", "eV": {"r²SCAN+rVV10": 1.04, "optB88-vdW": 1.22, "rev-vdW-DF2": 1.11, "RPBE": 1.29}, "agreement": "The slab's 3 methods with dispersion agree on the sign, and span 0.18 eV, or 17% of r²SCAN+rVV10's value. RPBE, without dispersion, has the same sign as r²SCAN+rVV10."}, {"quantity": "reaction energy with the by-product in the gas, from the reactants apart", "eV": {"r²SCAN+rVV10": 1.15, "optB88-vdW": 1.12, "rev-vdW-DF2": 0.74, "RPBE": -2.65}, "agreement": "The slab's 3 methods with dispersion agree on the sign, and span 0.41 eV, or 36% of r²SCAN+rVV10's value. RPBE, without dispersion, has the opposite sign to r²SCAN+rVV10."}, {"quantity": "desorption energy of the by-product, which includes the surface's relaxation afterwards, with no barrier searched for", "eV": {"r²SCAN+rVV10": 0.11, "optB88-vdW": -0.1, "rev-vdW-DF2": -0.37, "RPBE": -3.94}, "agreement": "The slab's 3 methods with dispersion disagree on the sign, and span 0.48 eV, or 436% of r²SCAN+rVV10's value. RPBE, without dispersion, has the opposite sign to r²SCAN+rVV10."}], "states": [{"state": "the path's start", "is": "a minimum", "energy_eV": 0.91, "lengths_Å": {"H252–O202": 4.11, "H251–H252": 0.73, "H251–Mo79": 4.11, "O202–Mo78": 2.24, "O202–Mo79": 2.58, "O203–Mo83": 2.27}, "bonded_neighbours_Å": {"Mo78": "O202 2.24, O131 2.28, 10 Mo at 2.69 to 3.19", "Mo79": "10 Mo at 2.59 to 3.22", "Mo83": "O203 2.27, 10 Mo at 2.65 to 3.13", "O202": "P201 1.53, Mo78 2.24", "O203": "P201 1.53, Mo83 2.27", "H251": "H252 0.73", "H252": "H251 0.73"}, "bader_charges_e": {"Mo78": 0.41, "Mo79": 0.11, "Mo83": 0.25, "O202": -1.51, "O203": -1.51, "H251": 0.05, "H252": -0.04, "sum over the atoms from the gas": 0.0}, "work_function_eV": 2.5, "dipole_e_Å": 1.98, "other_bonds_since_the_reactants": "Mo70–O185 and Mo71–O166 formed, and Mo80–O95 parted"}, {"state": "saddle 1", "is": "a saddle", "energy_eV": 1.01, "lengths_Å": {"H252–O202": 3.38, "H251–H252": 0.73, "H251–Mo79": 3.22, "O202–Mo78": 2.27, "O202–Mo79": 2.57, "O203–Mo83": 2.27}, "angles_deg": {"H251–H252–O202": 49, "Mo78–O202–H252": 144, "Mo79–O202–H252": 82}, "imaginary_wavenumber_per_cm": 268, "bonded_neighbours_Å": {"Mo78": "O202 2.27, O131 2.29, 10 Mo at 2.69 to 3.19", "Mo79": "10 Mo at 2.60 to 3.24", "Mo83": "O203 2.27, 10 Mo at 2.65 to 3.14", "O202": "P201 1.53, Mo78 2.27", "O203": "P201 1.54, Mo83 2.27", "H251": "H252 0.73", "H252": "H251 0.73"}, "bader_charges_e": {"Mo78": 0.4, "Mo79": 0.1, "Mo83": 0.24, "O202": -1.51, "O203": -1.51, "H251": 0.05, "H252": -0.06}, "work_function_eV": 2.49, "dipole_e_Å": 1.99, "other_bonds_since_the_reactants": "Mo70–O185 and Mo71–O166 formed, and Mo80–O95 parted"}, {"state": "intermediate 1", "is": "a minimum", "energy_eV": -0.51, "lengths_Å": {"H252–O202": 3.32, "H251–H252": 1.93, "H251–Mo79": 1.96, "O202–Mo78": 2.23, "O202–Mo79": 2.65, "O203–Mo83": 2.31}, "bonded_neighbours_Å": {"Mo78": "O202 2.23, O131 2.28, 10 Mo at 2.66 to 3.24", "Mo79": "H252 1.85, H251 1.96, 10 Mo at 2.59 to 3.21", "Mo83": "H251 1.90, O203 2.31, 10 Mo at 2.64 to 3.16", "O202": "P201 1.53, Mo78 2.23", "O203": "P201 1.53, Mo83 2.31", "H251": "Mo84 1.83, Mo83 1.90, Mo79 1.96", "H252": "Mo79 1.85, Mo88 1.89, Mo84 1.95"}, "bader_charges_e": {"Mo78": 0.44, "Mo79": 0.36, "Mo83": 0.37, "O202": -1.51, "O203": -1.51, "H251": -0.44, "H252": -0.42}, "work_function_eV": 2.54, "dipole_e_Å": 1.95, "other_bonds_since_the_reactants": "Mo70–O185, Mo71–O166, Mo79–H252, Mo83–H251, Mo84–H251, Mo84–H252 and Mo88–H252 formed, and Mo80–O95 parted"}, {"state": "saddle 2", "is": "a saddle", "energy_eV": 1.08, "lengths_Å": {"H252–O202": 1.12, "H251–H252": 1.22, "H251–Mo79": 1.81, "O202–Mo78": 2.49, "O202–Mo79": 3.04, "O203–Mo83": 2.33}, "angles_deg": {"H251–H252–O202": 164, "Mo78–O202–H252": 89, "Mo79–O202–H252": 32}, "imaginary_wavenumber_per_cm": 604, "bonded_neighbours_Å": {"Mo78": "O131 2.29, O202 2.49, 10 Mo at 2.69 to 3.23", "Mo79": "H251 1.81, H252 2.17, 10 Mo at 2.56 to 3.19", "Mo83": "O203 2.33, 10 Mo at 2.66 to 3.14", "O202": "H252 1.12, P201 1.57, Mo78 2.49", "O203": "P201 1.52, Mo83 2.33", "H251": "Mo79 1.81", "H252": "O202 1.12, Mo79 2.17"}, "bader_charges_e": {"Mo78": 0.32, "Mo79": 0.14, "Mo83": 0.22, "O202": -1.44, "O203": -1.52, "H251": -0.42, "H252": 0.47}, "work_function_eV": 2.42, "dipole_e_Å": 2.05, "other_bonds_since_the_reactants": "Mo70–O185 and Mo71–O166 formed, and Mo80–O95 parted"}, {"state": "the path's end", "is": "a minimum", "energy_eV": 1.04, "lengths_Å": {"H252–O202": 1.01, "H251–H252": 1.63, "H251–Mo79": 1.84, "O202–Mo78": 2.56, "O202–Mo79": 3.12, "O203–Mo83": 2.36}, "bonded_neighbours_Å": {"Mo78": "O131 2.31, 10 Mo at 2.69 to 3.21", "Mo79": "H251 1.84, 10 Mo at 2.55 to 3.19", "Mo83": "O203 2.36, 10 Mo at 2.66 to 3.14", "O202": "H252 1.01, P201 1.58", "O203": "P201 1.51, Mo83 2.36", "H251": "Mo79 1.84, Mo84 1.98", "H252": "O202 1.01"}, "bader_charges_e": {"Mo78": 0.28, "Mo79": 0.12, "Mo83": 0.22, "O202": -1.43, "O203": -1.52, "H251": -0.45, "H252": 0.56}, "work_function_eV": 2.37, "dipole_e_Å": 2.09, "other_bonds_since_the_reactants": "Mo70–O185, Mo71–O166 and Mo84–H251 formed, and Mo80–O95 parted"}, {"state": "the surface after the step", "is": "a minimum", "lengths_Å": {"H251–Mo79": 2.08}, "bonded_neighbours_Å": {"Mo78": "O131 2.19, 10 Mo at 2.59 to 3.14", "Mo79": "H251 2.08, 10 Mo at 2.60 to 3.18", "Mo83": "H251 2.02, 10 Mo at 2.58 to 3.17", "H251": "Mo84 1.92, Mo83 2.02, Mo79 2.08"}, "bader_charges_e": {"Mo78": 0.22, "Mo79": 0.12, "Mo83": 0.12, "H251": -0.51}, "work_function_eV": 2.67, "dipole_e_Å": 1.84, "other_bonds_since_the_reactants": "Mo70–O185, Mo71–O166, Mo83–H251 and Mo84–H251 formed, and Mo71–O149, Mo72–O130 and Mo80–O95 parted"}, {"state": "the leaving gas", "is": "a molecule of PC₄H₁₁O₃", "lengths_Å": {"H252–O202": 0.96}, "bonded_neighbours_Å": {"O202": "H252 0.96, P201 1.60", "O203": "P201 1.47", "H252": "O202 0.96"}, "bader_charges_e": {"O202": -1.4, "O203": -1.54, "H252": 0.61}, "homo_lumo_gap_eV": {"r²SCAN+rVV10": 6.81}}], "vibrations_at_its_top": {"method": "r²SCAN+rVV10, harmonic, with imaginary wavenumbers written as negative", "moving_atoms": "C4H15O4P", "zero_point_energy_less_the_reactants_eV": 0.04, "wavenumbers_per_cm": [3118, 3088, 3081, 3061, 3044, 3023, 3016, 3013, 3010, 2992, 2959, 2528, 2037, 1682, 1493, 1487, 1477, 1463, 1409, 1394, 1381, 1374, 1353, 1330, 1327, 1300, 1245, 1227, 1224, 1218, 1172, 1146, 1138, 1112, 1108, 1086, 1072, 1060, 1051, 1049, 1030, 975, 954, 905, 900, 888, 820, 775, 753, 710, 634, 543, 505, 461, 417, 407, 358, 327, 317, 297, 270, 264, 227, 202, 194, 157, 145, 135, 127, 82, 62, -601]}, "positions_Å": {"saddle 2": "Mo78 -1.53 7.59 12.76; Mo79 -1.92 4.87 12.46; Mo83 -4.16 7.03 12.60; C197 -4.57 6.10 20.89; C198 -3.80 5.58 19.69; C199 -3.92 6.48 18.46; C200 -3.06 5.97 17.31; P201 -3.05 6.98 15.84; O202 -1.80 6.55 15.00; O203 -4.26 6.89 14.93; O204 -2.83 8.41 16.37; H205 -4.20 7.08 21.19; H206 -5.63 6.21 20.66; H207 -4.48 5.43 21.74; H208 -4.14 4.57 19.43; H209 -2.73 5.47 19.95; H210 -4.97 6.53 18.16; H211 -3.61 7.49 18.73; H212 -2.02 5.92 17.62; H213 -3.33 4.95 17.02; H214 -3.17 9.14 15.68; H251 -2.77 4.66 14.05; H252 -2.11 5.59 14.50", "the surface after the step": "Mo78 -1.58 7.58 12.59; Mo79 -1.91 4.91 12.54; Mo83 -4.10 6.99 12.53; Mo84 -4.51 4.31 12.61; H251 -3.51 5.49 13.74"}, "notes_on_the_results": {"doubts": ["The path's start lies 0.91 eV above the reactants apart. No path up to it was converged, so a higher saddle may lie there.", "By the path's start, Mo70–O185 formed too. The energies include that.", "By the surface after the step, Mo71–O149 and Mo80–O95 parted too. The energies include that.", "Another proposed path, which might be lower, came to nothing in DFT. Its search ran out of time."]}}], "rates": {"about": "Rates are by transition-state theory, from each named method's energies on r²SCAN+rVV10's structures, with a value for each temperature. The spread is the range of the methods' logarithms. rev-vdW-DF2 and optB88-vdW are close kin, so their agreement shows little. Gases are ideal, with their translation, rigid rotation, symmetry number and spin. Calculated vibrations are r²SCAN+rVV10's harmonic ones, of the whole molecule and of the surface's light atoms that it engages. A small imaginary one counts as real, and any under 50 cm⁻¹ is raised to that. Every site is taken to cover 0.2 nm², to match the calculated one, to ignore its neighbours and to trap each molecule that strikes it while it's empty. Desorption follows from that by detailed balance. “At once” marks a constant over kT/h, about 10¹³ s⁻¹, where this theory fails and no spread is given. A reaction's rate is how fast an unreacted site is converted for good, if that were its only reaction. A layer's group that leaves as a molecule counts as lost only once it's in the gas. The rate includes the wait for a molecule, so it can't exceed the collisions, and methods that all reach that limit may still differ on the barrier. Tunnelling, other conformers and a weakly bound molecule's free gliding are left out, so the spread isn't the whole error. These are single steps on an ideal face, and not rates of growth.", "celsius": [150, 250, 350, 450], "gas_pressure_Pa": 10, "log10_collisions_with_a_site_per_second": [5.3, 5.2, 5.2, 5.1], "reactions": [{"equation": "C₄H₁₀O₃P* + H₂ → BuPO₃H₂ + H*", "vibrations": "calculated", "log10_reverse_rate_constant_per_second": {"r²SCAN+rVV10": ["at once", "at once", "at once", 13.1], "rev-vdW-DF2": ["at once", "at once", "at once", 13.1], "optB88-vdW": ["at once", "at once", "at once", 13.1], "spread": [null, null, null, 0.0]}, "desorption_of_its_by_product": "at once", "log10_chance_that_a_colliding_molecule_reacts_before_it_leaves": {"r²SCAN+rVV10": [-15.4, -12.8, -11.0, -9.8], "rev-vdW-DF2": [-16.2, -13.4, -11.6, -10.3], "optB88-vdW": [-17.4, -14.5, -12.4, -11.0], "spread": [2.0, 1.7, 1.4, 1.2]}, "log10_rate_per_site_per_second": {"r²SCAN+rVV10": [-10.1, -7.6, -5.9, -4.7], "rev-vdW-DF2": [-10.9, -8.2, -6.4, -5.1], "optB88-vdW": [-12.2, -9.3, -7.3, -5.9], "spread": [2.1, 1.7, 1.4, 1.2]}}]}, "notes_on_the_results": {"doubts": ["The layer is crowded, in that its weakest molecule gains 1.9 eV less than a lone one in r²SCAN+rVV10. Any one molecule's loss can relieve that, so a fast loss may only thin the layer.", "No bound state of the whole molecule was found."]}, "run_times": ["r²SCAN+rVV10 relaxation, with the learned potential PET-MAD choosing the steps, 10 runs (233 to 252 atoms): 375 to 3,280 s each on 16 vCPUs (AMD EPYC, Intel Xeon).", "r²SCAN+rVV10 single point, with a search for lower electronic states, 18 runs (233 to 252 atoms): 1,619 to 8,094 s each on 16 vCPUs (AMD EPYC, Intel Xeon).", "r²SCAN+rVV10 relaxation of a molecule in the DFT code, with the learned potential PET-MAD choosing the steps, 3 runs (2 to 19 atoms): 13 to 118 s each on 8 vCPUs (AMD EPYC, Intel Xeon).", "r²SCAN+rVV10 single point of a molecule in the DFT code, with a search for lower electronic states, 3 runs (2 to 19 atoms): 18 to 121 s each on 8 vCPUs (AMD EPYC, Intel Xeon).", "search for the step's paths with the learned potential PET-MAD and D3(BJ) (252 atoms): 7,286 s on 32 vCPUs (AMD EPYC).", "r²SCAN+rVV10 search for saddles and their ends in the DFT code, with the learned potential PET-MAD choosing the steps, 5 runs (252 atoms): 4,259 to 54,050 s each on 16 vCPUs (AMD EPYC, Intel Xeon).", "r²SCAN+rVV10 search for saddles and their ends in the DFT code, with the learned potential PET-MAD choosing the steps, 2 runs (252 atoms): 244 to 1,926 s each on one H100.", "anneals by molecular dynamics, and relaxations with a learned potential, and not DFT, 2 runs (233 atoms): 55 to 61 s each on one shared H100.", "rev-vdW-DF2 single point of a molecule in the DFT code, with a search for lower electronic states, 3 runs (2 to 19 atoms): 10 to 66 s each on 8 vCPUs (AMD EPYC, Intel Xeon).", "optB88-vdW single point of a molecule in the DFT code, with a search for lower electronic states, 3 runs (2 to 19 atoms): 10 to 42 s each on 8 vCPUs (AMD EPYC, Intel Xeon).", "RPBE single point of a molecule in the DFT code, with a search for lower electronic states, 3 runs (2 to 19 atoms): 6 to 27 s each on 8 vCPUs (AMD EPYC, Intel Xeon).", "rev-vdW-DF2 single point, with a search for lower electronic states (250 atoms): 1,236 s on 16 vCPUs (AMD EPYC).", "optB88-vdW single point, with a search for lower electronic states (250 atoms): 850 s on 16 vCPUs (AMD EPYC).", "RPBE single point, with a search for lower electronic states (250 atoms): 1,621 s on 16 vCPUs (Intel Xeon).", "a run of the DFT code that needed more memory, 3 runs (252 atoms): 2,532 to 11,841 s each on 16 vCPUs (AMD EPYC, Intel Xeon).", "rev-vdW-DF2 single points on 4 structures in the DFT code, with a search for lower electronic states (252 atoms): 1,923 s on 32 vCPUs (AMD EPYC).", "optB88-vdW single points on 4 structures in the DFT code, with a search for lower electronic states (252 atoms): 4,512 s on 16 vCPUs (AMD EPYC).", "RPBE single points on 4 structures in the DFT code, with a search for lower electronic states (252 atoms): 4,277 s on 16 vCPUs (AMD EPYC).", "rev-vdW-DF2 single points on 6 structures in the DFT code, with a search for lower electronic states (252 atoms): 2,963 s on 32 vCPUs (AMD EPYC).", "optB88-vdW single points on 6 structures in the DFT code, with a search for lower electronic states (252 atoms): 15,619 s on 16 vCPUs (Intel Xeon).", "RPBE single points on 6 structures in the DFT code, with a search for lower electronic states (252 atoms): 3,345 s on 32 vCPUs (AMD EPYC).", "r²SCAN+rVV10 force constants by finite differences in the DFT code, 9 runs (233 to 252 atoms): 2,001 to 17,668 s each on 16 vCPUs (Intel Xeon).", "r²SCAN+rVV10 force constants by finite differences in the DFT code, 2 runs (2 to 19 atoms): 25 to 1,589 s each on 8 vCPUs (AMD EPYC, Intel Xeon)."]}